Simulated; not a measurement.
{"formula": "Ce3AlTiS7", "space_group": "P6_3", "property": "lattice thermal conductivity", "of": {"temperature_K": 300}, "method": {"name": "the phonons' Boltzmann equation with three-phonon, four-phonon and isotope scattering but none by spins, and wave-like tunnelling between branches, on forces from r²SCAN", "program": "The DFT code, phono3py 4.13 and FourPhonon 1.3, with our own scripts for the force constants", "known_error": "Our test against measurement left out runs that failed such a check."}, "notes": ["The crystal is taken as perfectly ordered, and any mixing of its elements on one kind of site, as in a solid solution, would usually lower the conductivity, and greatly if their masses differ widely.", "The forces are those of the ferromagnetic state that was calculated, at 0 K. Heat that the spins carry is left out, and so is their scattering of phonons. That scattering would lower the lattice's part, above all where the spins are disordered. In our test at 300 K, MnF₂, MnO and MnTe, and NiO and Fe₂O₃ with a U, came out at 0.7 to 1.4 times their measured conductivities, but Cr₂O₃ at 3.4 times.", "An element's sites are numbered in the order in which the structure lists them.", "Wavevectors q are in the reciprocal axes of the conventional cell.", "The remaining notes are on the crystal's structure and ground state.", "r²SCAN leaves the 4f electron of trivalent Ce at the Fermi level, which can make an insulator a metal. A partly filled 4f shell has several states in r²SCAN, and a calculation can end in one that is up to 0.1 eV per atom above the lowest.", "Beside the open 4f shell of trivalent Ce, Eu or Yb, the gap in r²SCAN usually opens at the 4f levels, and was 4 to 8 times too narrow in our tests on five oxides.", "r²SCAN can choose the wrong magnetic order, or give one to a crystal that really has none."], "caution": "Some of these results are doubtful; see the notes after them.", "values": {"conductivity_W_per_m_K": null}, "structure": {"cell": {"a": 10.012, "c": 6.268}, "sites": [["Ce", "6c", 0.1491, 0.3776, 0], ["Al", "2b", "1/3", "2/3", 0.4245], ["Ti", "2a", 0, 0, 0.3288], ["S", "2b", "1/3", "2/3", 0.7813], ["S", "6c", 0.0933, 0.2289, 0.5812], ["S", "6c", 0.0976, 0.5755, 0.2805]], "relaxed_in": "r²SCAN", "starting_structure": "a calculated one from the Materials Project"}, "ground_state": {"method": "r²SCAN", "program": "dft", "energy_above_hull_meV_per_atom": 0, "magnetic_order": "ferromagnetic", "kind_of_order_is_decided_in_this_method": false}, "notes_on_the_results": {"notes": ["Those differ slightly, which adds to the error of any difference between the runs, and can by itself fail a check.", "The conductivity isn't settled, since the fitted force constants miss the cubic forces by 25.6%, where the limit is 25%. That is a failure of the fit, which in a magnet or a metal can come of the electrons changing their state as the atoms move.", "The solution itself came to 1.34 W/(m K), as a mean over directions. That and the figures below may be far off, and count as no values. The force constants were fitted to the forces in 56 randomly displaced supercells, without the long-range forces of Born charges, for which the crystal's gap in r²SCAN is too narrow.", "By direction, the solution came to 1.03 W/(m K) in the plane of a and b, and 1.97 along c.", "The heat capacity is 1.66 MJ/(m³ K). In displacements as large as classical thermal motion's, the cubic forces are 19% of the harmonic ones. The strongest bonds set that figure, which says little of a loosely held atom. Over all the modes, most of which carry little heat, the phonons' widths are on average 1.8% of their frequencies. Four-phonon collisions make 4% of the scattering of those that carry the heat.", "Half of the heat is carried by phonons below 39 cm⁻¹, and nine tenths below 118, in a spectrum that reaches 466 and whose widest gap runs from 356 to 426. Half is carried by free paths of over 20 nm, in modes that hold 0.66% of the heat capacity. Half is carried by phonons that are faster than 2.2 km/s, and half by those that live longer than 9.6 ps. These medians follow whichever modes still carry the heat, so more scattering can raise them.", "By frequency, in steps of 20 cm⁻¹ from zero, the shares of the heat are 9, 42, 21, 9, 5, 5, 2 and 2%, with 5% above 160. By branch, counted from the lowest at each wavevector, the first 6 carry 23, 27, 19, 4, 2 and 2%, and the other 66 together 23%.", "These are the 8 modes with the largest shares of the heat on this mesh of 225 wavevectors, each with its number of equivalent wavevectors, its frequency, speed and lifetime, and their joint share: branch 2 at q = (1/5, 0, 0), ×6, 22 cm⁻¹, 2.8 km/s, 25 ps, 6.6%; branch 3 at q = (1/5, 0, 1/9), ×12, 43 cm⁻¹, 3.4 km/s, 10 ps, 6.3%; branch 3 at q = (1/5, 0, 0), ×6, 33 cm⁻¹, 3.5 km/s, 13 ps, 5.2%; branch 3 at q = (0, 0, 1/9), ×2, 25 cm⁻¹, 4.3 km/s, 32 ps, 5.1%; branch 2 at q = (1/5, 0, 1/9), ×12, 25 cm⁻¹, 2.4 km/s, 14 ps, 4.5%; branch 1 at q = (1/5, 0, 1/9), ×12, 22 cm⁻¹, 2.1 km/s, 16 ps, 4.1%; branch 1 at q = (1/5, 0, 0), ×6, 19 cm⁻¹, 2.2 km/s, 22 ps, 3.6%; branch 1 at q = (1/5, 0, 2/9), ×12, 33 cm⁻¹, 2.6 km/s, 12 ps, 3.3%. The modes nearest Γ also stand for the longer waves that the mesh misses, so their shares, and those of the lowest frequencies, depend on the mesh.", "It would be 3% higher without four-phonon scattering, 1% higher with one isotope of each element, and 1% higher by relaxation times. Tunnelling between modes gives 13% of it, or 0.18 W/(m K), which is left out of the shares of the heat above. Our own correction for the longest sound waves, which phono3py's mesh samples poorly, gives 14% of the conductivity. In grains of 100 nm, whose walls scatter every phonon, it is 1.06 W/(m K), or 79% as much. That includes 0.18 W/(m K) of tunnelling, which was calculated again with the walls' scattering added to the modes' widths. Of the heat in those grains, tunnelling aside, half is carried below 44 cm⁻¹ and nine tenths below 130, and the lowest three branches carry 61%. With tunnelling, the conductivity within such a grain is 0.82 W/(m K) along a, 0.82 along b and 1.53 along c. Tunnelling isn't calculated again for the mean values without four-phonon scattering and with one isotope of each element, but is held at 0.18 W/(m K).", "By the fitted force constants, the lowest optical mode at Γ is 48 cm⁻¹, moving the atoms mostly perpendicular to c, with 87% of its kinetic energy on Ce and 13% on S; and the lowest mode of the waves that double the cell, at M, is 35 cm⁻¹, moving the atoms mostly perpendicular to c, with 76% of its kinetic energy on Ce and 21% on S (12% on S3). Under 40 cm⁻¹ the fit can be off by tens of cm⁻¹, and can hide a weak instability. A mode can be low because its atoms are heavy, so these shares needn't show which atom is held most loosely.", "Its stability wasn't tested further by a spectrum from frozen waves.", "The remaining notes are on the crystal's structure and ground state.", "The magnetic order is undecided, since an order that lay near or below parallel spins in rougher runs has no final run on this structure.", "A distortion to a lower symmetry strains the crystal by up to 0.3% and shifts atoms by up to 0.04 Å, which is averaged out in the structure that is given."]}, "run_times": {"this_property": ["Drawing of randomly displaced supercells: 3 s on 4 vCPUs (AMD EPYC).", "r²SCAN single point, 60 runs (spin-polarised): from 6.3 min (72 atoms, 12 k-points) to 41 min (120 atoms, 24 k-points) on 16 vCPUs, summing to 19 h.", "r²SCAN single point (120 atoms, 24 k-points, spin-polarised): 31 min on 32 vCPUs (AMD EPYC).", "r²SCAN single point, with its SCF unconverged (120 atoms, 12 k-points, spin-polarised): 2.6 h on 16 vCPUs (AMD EPYC).", "r²SCAN single point (120 atoms, 12 k-points, spin-polarised): 14 h on 32 vCPUs (Intel Xeon).", "phono3py and FourPhonon, phonon Boltzmann transport with three-phonon scattering and randomly sampled four-phonon processes, after a fit of force constants to given forces (24 atoms, 225 three-phonon q-points): 2.7 min on 16 vCPUs (Intel Xeon).", "Together these used 822 vCPU-hours."]}}